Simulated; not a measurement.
{"formula": "AlB2", "space_group": "P6/mmm", "property": "pair of antisites", "of": {"defect": "Al and B on each other's sites", "ends_as": "another defect, in which an exchanged atom lies far from the site that it was given", "charge": 0}, "method": {"name": "r²SCAN supercell, relaxed in a fixed cell", "program": "dft", "known_error": "It wasn't checked against measurement; in seven tests a larger cell changed it by up to 0.34 eV, and may change it by more where the two atoms aren't neighbours or leave their sites."}, "notes": ["Two nearby atoms of unlike elements, from among Al and B, were exchanged in a supercell of 81 atoms that repeats every 9.6 Å, and all atoms were relaxed in the fixed cell."], "caution": "Some of these results are doubtful; see the notes after them.", "structure": {"cell": {"a": 2.993, "c": 3.269}, "sites": [["Al", "1a", 0, 0, 0], ["B", "2d", "1/3", "2/3", 0.5]], "relaxed_in": "r²SCAN", "starting_structure": "a calculated one from the Materials Project"}, "values": {"energy_to_exchange_two_nearby_atoms_eV": 6.06}, "ground_state": {"method": "r²SCAN", "program": "dft", "energy_above_hull_meV_per_atom": 18, "magnetic_order": "none"}, "notes_on_the_results": {"notes": ["The cheapest pair that stays exchanged is Al–B (3.82 Å), whose exchange takes 6.06 eV.", "The exchanged B ends 0.9 Å from the site that it was given, so the energy is that of what the swap turns into, and not of a plain pair of antisites. The distances that shorten by 0.4 Å or more, to under 3.6 Å, are 2 B–B from 2.38 to 1.71 Å, 2 B–B from 2.38 to 1.85 Å, 3 Al–B from 2.99 to 2.38 Å, 1 B–B from 3.27 to 1.96 Å, 1 B–B from 2.38 to 1.97 Å, 1 Al–B from 2.99 to 2.42 Å and 14 more, which may include new bonds. Besides, 2 B and 1 Al move by 0.6 to 1.3 Å.", "A learned potential (PET-OMat) gave DFT its first guess. It also pushed the atoms around this pair to look for other minima, and the lowest that it reached in that way led DFT to the form that counts. Also relaxed: Al–B (3.82 Å) from its first guess, 0.19 eV higher. Al–B (2.38 Å) doesn't count, since on relaxing one of the two atoms goes back to its own site."]}, "run_times": {"this_property": ["The learned potential PET-OMat, relaxations of a supercell with an antisite pair, 2 runs (81 atoms, 1 defect position): 39 to 44 s each on 16 vCPUs (AMD EPYC).", "r²SCAN relaxation in a fixed cell, 4 runs (81 atoms, 3×3×3 k-mesh): from 39 s (5 steps) to 61 s (13 steps) on 16 vCPUs (AMD EPYC), summing to 3.1 min.", "r²SCAN single point, 2 runs: 15 s (3 atoms, 5,832 k-points) and 2.9 min (81 atoms, 6×6×6 k-mesh) on 16 vCPUs.", "r²SCAN single point (3 atoms, 729 k-points): 6 s on 4 vCPUs (AMD EPYC).", "Together these used 2.0 vCPU-hours.", "Its runs, timed or not, include those on the perfect crystal."]}}